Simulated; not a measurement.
{"formula": "Mn2O3F", "space_group": "Cmcm", "property": "effective masses", "method": {"name": "r²SCAN+U without spin–orbit coupling or phonons, as the bare bands' conductivity masses, averaged over each edge's carriers at 300 K", "program": "The DFT code and BoltzTraP2 26.3.1", "known_error": "We have no test on magnets, whose masses depend strongly on the functional and the U."}, "notes": ["A carrier's mass is the harmonic mean over directions.", "The distance to the next band is the least at one k-point, among the states within 0.1 eV of the edge.", "A density-of-states mass is that of one band with both spins which would hold as many carriers.", "The moments are held in their order, which a real crystal may have lost at 300 K. Another order, even of nearly the same energy, can halve or double a heavy mass.", "These masses can depend strongly on the U, and with the same U two codes differed by a quarter in one of our tests. Real carriers in such a crystal may hop as small polarons, which are left out.", "Coordinates of k are in the reciprocal axes of the conventional cell.", "The remaining notes are on the crystal's structure and ground state.", "In our tests on oxides, the gap in r²SCAN with a U missed measured ones by 0.5 eV on average, and was about as often too wide as too narrow.", "r²SCAN+U can choose the wrong magnetic order, or give one to a crystal that really has none."], "caution": "Some of these results are doubtful; see the notes after them.", "structure": {"cell": {"a": 6.249, "b": 6.478, "c": 5.918}, "sites": [["Mn", "4a", 0, 0, 0], ["Mn", "4c", 0, 0.4762, 0.25], ["O", "4c", 0, 0.1882, 0.25], ["O", "8e", 0.3081, 0, 0], ["F", "4c", 0, 0.7751, 0.25]], "relaxed_in": "r²SCAN+U (U = 1.7 eV on Mn)", "starting_structure": "a calculated one from the Materials Project"}, "values": {"electron_mass_mₑ": 0.49, "electron_masses_by_direction_mₑ": {"along a": 0.37, "along b": 0.44, "along c": 0.84}, "electron_density_of_states_mass_mₑ": 0.48, "effective_density_of_conduction_states_at_300_K_per_cm3": 8.3e+18, "conduction_bottom_at": "near k = (0, 0.19, 0)", "distance_to_the_next_conduction_band_of_its_spin_eV": 1.0, "distance_to_the_conduction_bottom_of_the_other_spin_eV": 1.88, "hole_mass_mₑ": 2.5, "hole_masses_by_direction_mₑ": {"along b": 1.7, "along a": 3.0, "along c": 3.6}, "hole_density_of_states_mass_mₑ": 5.2, "effective_density_of_valence_states_at_300_K_per_cm3": 3e+20, "valence_top_at": "near k = (0.56, 0, 0.48)", "distance_to_the_next_valence_band_of_its_spin_eV": 0.0, "distance_to_the_valence_top_of_the_other_spin_eV": 0.31}, "ground_state": {"method": "r²SCAN+U", "program": "dft", "energy_above_hull_meV_per_atom": 41, "magnetic_order": "ferromagnetic"}, "notes_on_the_results": {"notes": ["Two bands of one spin meet at the valence top, to within 5 meV.", "The gap of these bands, 0.24 eV, is well under HSE06's, 1.52, but HSE06 can overstate the gaps of such compounds, so either may be the nearer.", "The real crystal may be a metal, without these band edges.", "The remaining notes are on the crystal's structure and ground state.", "Another structure of this formula, one from the Materials Project in space group Amm2, lies 8 meV per atom below the crystal.", "The gap depends on the magnetic order: on the k-points of the final runs in r²SCAN+U, an order with opposed spins at +12.4 meV per Mn has a gap about 0.4 eV wider than the given order's."]}, "run_times": {"this_property": ["r²SCAN+U single point with band energies, 6 runs (12 atoms, 320 k-points, spin-polarised): from 11 s (bands at 14 k-points) to 21 s (bands at 320 k-points) on 16 vCPUs (AMD EPYC), summing to 97 s.", "r²SCAN+U single point with band energies (12 atoms, 320 k-points, bands at 2 k-points, spin-polarised): 22 s on 4 vCPUs (AMD EPYC).", "BoltzTraP2, band interpolation and Boltzmann transport (12 atoms, 7 bands, 606 irreducible k-points): 41 s on 4 vCPUs (AMD EPYC).", "Together these used 30 vCPU-minutes."]}}